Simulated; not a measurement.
{"formula": "Nb2O5", "space_group": "C2/m", "property": "vacancy", "of": {"defect": "O vacancy", "site": ["O", "4i", 0.1487, 0, 0.512], "charge": 0}, "method": {"name": "r²SCAN supercell, relaxed in a fixed cell", "program": "dft", "known_error": "In 25 pure metals the vacancy's energy was 0.3 eV from the measured one on average and up to 1.1 eV off, and O's in twelve oxides 0.8 eV and up to 1.9; no alloy or metallic compound was checked, and of magnetic compounds only two oxides, whose O vacancies were 0.3 and 0.9 eV too high."}, "notes": ["It is in a supercell of 84 atoms that repeats every 11.5 Å.", "In the compound the chemical potential of O is at most its element's, and wherever it is lower, the vacancy costs less by as much.", "This functional tends to spread electrons that may really be localised, with a distortion and a deep level, and no starting structure was made to localise a single one.", "Only the neutral defect was calculated, though in a crystal with a gap a charged one may cost less.", "An element's sites are numbered in the order in which the structure lists them.", "The remaining notes are on the crystal's structure and ground state.", "The gap in r²SCAN is typically 20 to 30% too narrow, by our tests."], "caution": "Some of these results are doubtful; see the notes after them.", "structure": {"cell": {"a": 12.895, "b": 3.824, "c": 3.983, "beta": 90.7}, "sites": [["Nb", "4i", 0.1463, 0, 0.0664], ["O", "2a", 0, 0, 0], ["O", "4i", 0.1487, 0, 0.512], ["O", "4i", 0.3152, 0, 0.996]], "relaxed_in": "r²SCAN", "starting_structure": "a calculated one from the Materials Project"}, "values": {"formation_energy_with_its_atom_put_in_its_element_eV": 4.28, "the_same_with_no_atom_moved_eV": 6.1, "element_as": "O₂ molecules", "change_of_net_moment_muB": null}, "ground_state": {"method": "r²SCAN", "program": "dft", "energy_above_hull_meV_per_atom": 8, "magnetic_order": "none"}, "notes_on_the_results": {"notes": ["Of the sites that DFT relaxed, the cheapest is O2.", "Relaxing moves the nearest atom, Nb, by 0.53 Å outwards. The only distance that shortens by 0.4 Å or more, to under 3.6 Å, is Nb–O, from 2.21 to 1.77 Å.", "It has no moment. A state with 1.9 μB lies 0.06 eV lower in this cell. It was set aside, since it lies higher once each has its estimated correction for band filling. That estimate is rough for such a vacancy, so its moment is unsure. The crystal's gap in r²SCAN is 2.73 eV, and the vacancy leaves 2.0 electrons in the conduction band or near it. Electrons or holes crowd the band of so small a cell, and an estimate of that, 0.31 eV, has been taken off the energy. Even so, the vacancy's energy can lie 0.5 eV from a lone one's.", "A learned potential (PET-OMat) gave DFT its first guess, and found no other low minimum by pushing the atoms around this vacancy. From the undistorted crystal, DFT reached the same energy. Further sites were relaxed only with that potential, which puts O1 and O3 higher, though it can misrank them.", "The remaining notes are on the crystal's structure and ground state.", "The crystal lies 8 meV per atom above another structure of this formula, a measured one (COD 1528678) in space group C2/c."]}, "run_times": {"this_property": ["The learned potential PET-OMat, relaxations of a supercell with a vacancy (83 atoms, 3 defect positions): 1.9 min on 16 vCPUs (Intel Xeon).", "r²SCAN relaxation in a fixed cell, 5 runs (9 k-points): from 40 s (84 atoms, 6 steps) to 98 s (83 atoms, spin-polarised, 6 steps) on 16 vCPUs (AMD EPYC), summing to 5.5 min.", "r²SCAN single point, 6 runs (83 atoms): from 29 s (16 k-points) to 54 s (9 k-points, spin-polarised) on 16 vCPUs (AMD EPYC), summing to 4.3 min.", "r²SCAN single point, 4 runs: from 7 s (7 atoms, 192 k-points) to 8.0 min (83 atoms, 9 k-points, spin-polarised) on 4 vCPUs, summing to 13 min.", "Together these used 4.0 vCPU-hours.", "Its runs, timed or not, include those on the perfect crystal, but not any shared ones behind its element's energy."]}}